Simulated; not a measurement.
{"fragment": "MoCl4", "formula": "MoCl4", "face": "Mo(110)", "about": "Part of a network of reactions for the thermal atomic layer deposition of Mo on itself. The slab was cut from the crystal at rev-vdW-DF2's lattice (a = 3.149 Å), and is 6.7 Å thick, with its lowest 50% of atoms held. In rev-vdW-DF2's tests of this slab with Cl, CO and an adatom, a finer k-mesh than the energies' moved an energy of adsorption by up to 0.03 eV (1.5%), a wider cell (where the site was the same) by 0.02 eV (0.8%), and more held layers by 0.02 eV (0.9%), where the percentages are of those energies' mean size. ", "method": "Plane-wave PAW DFT. rev-vdW-DF2 made the structures and vibrations, from starts that learned potentials proposed, and r²SCAN+rVV10, optB88-vdW and RPBE are single points on those structures. optB88-vdW is close kin to rev-vdW-DF2, so their agreement shows little, and RPBE has no dispersion, so it binds large fragments too weakly. A star marks what is adsorbed. Each fragment is alone in its cell on a clean face, where a film that grows is crowded and rough. Energies are electronic, with no zero-point energy unless they say so. The slab is Mo64, with its lowest 32 atoms held, in a cell of 1.12 nm² by 22.5 Å, with a dipole correction. Its k-mesh is 2×2 shifted for structures and 3×3 for energies, which are extrapolated from a Gaussian smearing of 0.2 eV. Each energy had a search for lower electronic states. rev-vdW-DF2's also tested for a magnet, and the other methods have spin only where it found one. Free molecules and solids were relaxed in rev-vdW-DF2 too, in cells and meshes of their own, and each method has one cutoff for them and the slab. Atoms count as bonded within 1.22 times the sum of their covalent radii plus 0.1 Å, and hollows of different stacking aren't told apart. Wavenumbers are with the slab held still, so by the reduced mass the stretch of a bond to one of its atoms is too low, by up to about half where that atom is much the lighter.", "search": "The learned potential PET-MAD relaxed 64 starts, which were made by bringing the free molecule down onto the face, and as that could put its centre on the slab, 48 more that were docked. It then tried 32 changes to the lowest. Another learned potential relaxed 96 more starts. DFT relaxed 5 of the proposed structures.", "known_errors": ["Against 9 binding energies of H, O and small molecules on Ru, Rh and Ir, derived from measurements, the mean absolute error was 0.33 eV (29% of the mean size) in rev-vdW-DF2, 0.49 (43%) in r²SCAN+rVV10, 0.33 (29%) in optB88-vdW and 0.29 (25%) in RPBE. In rev-vdW-DF2, all of them were too strong. RPBE's error is mostly that of NH₃ and two alkanes, which it binds too weakly or not at all. In rev-vdW-DF2, 7 differences between them of over 0.2 eV (0.61 on average) were 25% off, and 100% had the right sign. So rev-vdW-DF2 missed our pass mark (0.2 eV and 25%, with differences under 50% off and 85% right in sign). Trends between faces are barely tested. No measured case had a halogen, a precursor or a large ligand, or was on Mo or a compound.", "In all 26 whole reactions that were checked against tabulated enthalpies (of metal halides, carbonyls and RuO₄), all four methods put the way from the gaseous precursor to the film too far uphill, by a mean 1.6 to 1.9 eV a molecule (47% to 57% of the mean size). Their spread doesn't show this error, and how it's shared among the steps is unknown.", "A random 75 early fragments were searched again, about three times as hard and from another seed. In rev-vdW-DF2 that found a state over 0.1 eV lower (3% of a mean formation energy) in 6 of them, by at most 0.8 eV. The larger ones among them had had about 50 to 65 starts on PET-MAD, where later ones have 112."], "first_starts_that_became_something_else_on_PET-MAD": {"MoCl2* + 2 Cl*": 41, "MoCl* + 3 Cl*": 14, "MoCl3* + Cl*": 8}, "adsorption_energy_eV": {"reaction": "MoCl4(g) → MoCl4*", "unpaired_electrons_in_the_gas": 2, "rev-vdW-DF2": -5.74, "r²SCAN+rVV10": -5.91, "optB88-vdW": -5.64, "RPBE": -3.59, "range": "2.32 eV, 44% of their mean size (0.27 eV without RPBE)", "signs": "agree"}, "formation_energy_eV": {"reaction": "Mo(solid) + 4 HCl(g) → MoCl4* + 2 H2(g)", "rev-vdW-DF2": -6.21, "r²SCAN+rVV10": -6.74, "optB88-vdW": -6.44, "RPBE": -4.28, "range": "2.46 eV, 42% of their mean size (0.53 eV without RPBE)", "signs": "agree"}, "desorption": {"about": "Whole, by detailed balance with an ideal gas, assuming that every collision sticks with no barrier, on 15 sites a nm². It may react sooner. The adsorbate's atoms vibrate harmonically on a rigid slab, with imaginary modes and those under 50 cm⁻¹ raised to that, which understates the entropy of what is loosely bound.", "°C": [200, 300, 400], "rev-vdW-DF2_zero_point_change_on_adsorbing_eV": 0.02, "free_energy_of_adsorption_at_10_Pa_eV": {"rev-vdW-DF2": [-4.3, -4.01, -3.73], "r²SCAN+rVV10": [-4.47, -4.18, -3.9], "optB88-vdW": [-4.2, -3.91, -3.63], "RPBE": [-2.15, -1.86, -1.58]}, "log10_rate_constant_per_s": {"rev-vdW-DF2": [-42.1, -31.6, -24.3], "r²SCAN+rVV10": [-43.9, -33.1, -25.5], "optB88-vdW": [-41.0, -30.7, -23.5], "RPBE": [-19.2, -12.7, -8.2], "range": [24.7, 20.4, 17.3], "range_without_RPBE": [2.9, 2.4, 2.0]}}, "in_rev-vdW-DF2": {"bonded": "Mo to 4 Mo; Cl to 1 Mo (×2); Cl to 3 Mo (×2)", "bonds_to_the_slab_Å": {"Mo1–Mo(s)": [2.46, 2.47, 3.27, 3.27], "Cl2–Mo(s)": [2.5], "Cl3–Mo(s)": [2.52, 2.74, 2.78], "Cl4–Mo(s)": [2.52, 2.74, 2.78], "Cl5–Mo(s)": [2.5]}, "own_bonds_Å": {"Mo1–Cl2": 2.43, "Mo1–Cl3": 2.61, "Mo1–Cl4": 2.61, "Mo1–Cl5": 2.43}, "bader_charge_e": -1.57, "bader_charges_e": {"Mo1": 0.79, "Cl2": -0.58, "Cl3": -0.6, "Cl4": -0.6, "Cl5": -0.58}, "work_function_eV": {"clean": 4.84, "with_it": 4.63}, "d_band_centre_of_the_bonded_atoms_when_clean_eV": -0.21, "largest_move_of_a_slab_atom_Å": 0.13, "wavenumbers_cm-1": "60 67 72 101 110 126 130 172 184 191 202 234 244 264 299", "structure_Å": "Mo1 0.00 0.00 2.04; Cl2 -1.96 -1.32 2.61; Cl3 -1.61 2.06 2.11; Cl4 1.61 -2.06 2.11; Cl5 1.96 1.32 2.61; Mo(s) 2.31 1.30 0.13; Mo(s) -2.31 -1.30 0.13; Mo(s) 0.46 -1.29 0.00; Mo(s) -0.46 1.29 0.00; Mo(s) -3.24 1.35 0.02; Mo(s) -1.41 3.90 0.04; Mo(s) 3.24 -1.35 0.02; Mo(s) 1.41 -3.90 0.04"}, "doubts": ["Some of these results are doubtful; see the notes after them."], "notes_on_the_results": {"doubts": ["In DFT 4 of its 5 starts didn't stay whole, and the lowest of those became MoCl2* + 2 Cl*, so this minimum may be a high and short-lived one, whose energy is no guide to how strongly the face binds it."]}, "run_times": ["a search for a fragment's poses with the learned potential PET-MAD (69 atoms): 373 s on 16 vCPUs (AMD EPYC).", "relaxations with a learned potential, and not DFT (69 atoms): 19 s on one shared H100.", "rev-vdW-DF2 relaxation of a slab, 6 runs (64 to 69 atoms): 29 to 231 s each on 16 vCPUs (AMD EPYC).", "rev-vdW-DF2 single point on a slab, with a search for lower electronic states, 3 runs (64 to 69 atoms): 19 to 242 s each on 16 vCPUs (AMD EPYC).", "r²SCAN+rVV10 single point on a slab, with a search for lower electronic states, 2 runs (64 to 69 atoms): 99 to 123 s each on 16 vCPUs (AMD EPYC).", "optB88-vdW single point on a slab, with a search for lower electronic states, 2 runs (64 to 69 atoms): 37 to 51 s each on 16 vCPUs (AMD EPYC).", "RPBE single point on a slab, with a search for lower electronic states, 2 runs (64 to 69 atoms): 26 to 32 s each on 16 vCPUs (AMD EPYC).", "rev-vdW-DF2 force constants of an adsorbate by finite differences in the DFT code (69 atoms): 377 s on 16 vCPUs (AMD EPYC)."]}